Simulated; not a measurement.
{"formula": "Ba2IrCu", "space_group": "R3m", "property": "electron–phonon coupling and superconductivity", "method": {"name": "Harmonic phonons and their coupling to the electrons by linear response in PBEsol, with spin–orbit coupling, and then the isotropic Eliashberg equations, with an assumed μ* of 0.13, the conventional value (arXiv:cond-mat/9604124), which we take at the phonons' root mean square energy", "program": "dft", "known_error": "In our tests on 11 heavy superconductors it gave 0.4 to 3.4 times the measured transition temperatures, and typically 0.8 times."}, "notes": ["The mesh of phonons stands for a supercell 13 Å wide. The electrons' smearing of 0.4 eV, with which the phonons were calculated, can hide a weak charge-density wave. For the sums over the Fermi surface, the phonons and their coupling were interpolated onto a much denser mesh.", "With an eighth of the points on the mesh for the Fermi surface, λ comes out within 1%. The full mesh's density of states is within 3% of the converged one. The phonons' own mesh wasn't refined. At q = (0, 0, 1.5) and q = (0.5, 0, 0.5) in the reciprocal axes of the cell that is given, where a distortion would double the primitive cell, the phonons are merely interpolated, so an instability there could be missed.", "A transition temperature of zero means that none was found down to 0.1 K.", "It's in PBEsol since we don't run r²SCAN's linear response with spin–orbit coupling."], "caution": "Some of these results are doubtful; see the notes after them.", "structure": {"cell": {"a": 4.36, "c": 25.035}, "sites": [["Ba", "3a", 0, 0, 0], ["Ba", "3a", 0, 0, 0.1615], ["Ir", "3a", 0, 0, 0.4141], ["Cu", "3a", 0, 0, 0.7475]], "relaxed_in": "r²SCAN+rVV10", "starting_structure": "a calculated one from the Open Quantum Materials Database"}, "values": {"electron_phonon_coupling_lambda": 0.09, "lambda_by_the_element_that_moves": {"Ba": 0.05, "Ir": 0.03, "Cu": 0.01}, "three_lowest_branches_share_of_lambda_percent": 40, "most_strongly_coupled_share_of_the_zone_that_gives_half_of_lambda_percent": 35, "superconducting_temperature_K": 0.0, "superconducting_temperature_at_other_mu_star_K": {"0.10": 0, "0.16": 0}, "superconducting_temperature_anisotropic_K": 0.0, "sommerfeld_coefficient_with_phonon_enhancement_mJ_per_K2_per_mol_of_formula_units": 3.5, "states_of_both_spins_at_fermi_level_per_eV_per_atom": 0.34, "plasma_energy_eV": 1.9, "root_mean_square_fermi_speed_1e6_m_per_s": 0.37, "coupling_weighted_logarithmic_mean_phonon_energy_meV": 8.3, "coupling_weighted_root_mean_square_phonon_energy_meV": 12, "lambda_times_mean_square_phonon_energy_meV2": 12, "phonon_energy_below_which_half_of_lambda_lies_meV": 9.1, "highest_phonon_energy_meV": 25}, "ground_state": {"method": "r²SCAN+rVV10", "program": "dft", "energy_above_hull_meV_per_atom": 26, "magnetic_order": "none"}, "notes_on_the_results": {"notes": ["The values aren't for the structure given, but for the one to which it relaxes again in PBEsol without dispersion forces or spin–orbit coupling, where its volume is 2.5% smaller."]}, "run_times": {"this_property": ["PBEsol single point (4 atoms, 81 k-points): 5 s on 4 vCPUs (Intel Xeon).", "PBEsol relaxation (4 atoms, 338 k-points, 6 steps): 19 s on 4 vCPUs (Intel Xeon).", "PBEsol relaxation (4 atoms, 1,728 k-points, 5 steps): 34 s on 16 vCPUs (Intel Xeon).", "PBEsol+SOC DFPT electron–phonon coupling with its ground state, Boltzmann resistivity and Eliashberg equations (4 atoms, 432 k-points, 16-point q-mesh, 8,192-point fine k- and q-mesh): 16 min on 60 vCPUs (Intel Xeon).", "Together these used 17 vCPU-hours."]}}